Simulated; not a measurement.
{"defect": "a vacancy of As", "place": "2.1 Å into the GaAs from interface 1, the (001) interface of GaAs under In₀.₅Ga₀.₅P", "stack": "In₀.₅Ga₀.₅P on GaAs(001)", "series": ["the As vacancy in a stack of In₀.₅Ga₀.₅P on GaAs(001), by its depth at interface 1, the (001) interface of GaAs under In₀.₅Ga₀.₅P"], "model": "The clean cell has 192 atoms and is 11.3 × 11.3 Å in the plane. It repeats 18 Å of GaAs and 16 Å of In₀.₅Ga₀.₅P, with no vacuum. The cell is a coherent (001) superlattice of 18 Å of GaAs and 16 Å of In₀.₅Ga₀.₅P, with GaAs's r²SCAN lattice constant in the plane (a = 5.668 Å). The In₀.₅Ga₀.₅P is compressed by 0.2%. An alloy is ordered, so that each site's four neighbours have their sublattice's mean composition, and its band edges differ somewhat from a random one's. Both interfaces have Ga–P bonds. It was built from the ideal lattices, and r²SCAN relaxed its atoms and its period.", "method": "Plane-wave PAW DFT in our DFT code, with waves that fade out about a cutoff of 510 eV and end at 561, the one k-point (¼, ¼, ¼) and 0.01 eV of Gaussian smearing. The meta-GGA r²SCAN and the screened hybrid HSE06 each relaxed all the atoms, at a fixed lattice. The learned potential PET-MAD, which knows no charge, relaxed 70 starts near this site and proposed 32 forms. Rough neutral single points, and then the relaxed states' orbitals, suggested which charges could be stable with the Fermi level between about -0.2 and 1.5 eV on HSE06's scale below. No charge past ±4 was tried, nor past ±2 in a cell that differs from the clean one only by an O atom or an added H. r²SCAN relaxed the likeliest forms, and some that were built by rule, with the charge +3, +2, +1, 0, −1, −2, −3 or −4. In each charge that it held, it also relaxed any new form among the lowest two that another learned potential found from those forms and 32 or more distortions. That search had two rounds, whose starts and forms are counted together, repeats included. The second had more and other distortions, and handed up to twice as many forms to r²SCAN. HSE06 relaxed the lowest of them and further starts, with the charge +3, +2, +1, 0, −1, −2 or −3. Each charge's lowest state was then solved again, in every functional, with a free spin and a search for lower electronic states. A charge counts only if it stays at the defect. Its periodic images are removed by this study's own solution of Komsa and Pasquarello's model, with a Gaussian charge and a fitted dipole between layers of calculated permittivity, lined up at the far atoms. As a check, HSE06 relaxed each state again in a cell of twice the area, without that search. A layer's band edges are calculated apart, in the same functional on a k-mesh, and lined up by the potential at its inner atoms. They are the bulk material's, and lack a thin layer's confinement, though a monolayer's are those of the lone sheet. A crystal's have r²SCAN's shift from spin–orbit coupling, which nothing else has, and a glass's lie in the tails of its bands. No energy has vibrations or temperature.", "known_errors": "Against 10 measured levels of dangling bonds at Si and SiC under SiO₂, HSE06 was 0.58 eV off on average (28% of the gap). That failed our check, as it did no better between like cases than predicting no change. On Si its +1/0 levels were on average 0.31 eV too low (28%), and its 0/−1 levels 0.13 eV too high (12%). On SiC those of a C adatom over a second-layer C, which may not be the measured centre, were 2.01 eV too high (62%). Against 46 measured levels of main-group defects in bulk crystals, placed in the middle of such stacks' channels, HSE06 gave a value for 43, and was 0.13 eV off on average (7% of the gap). That missed our marks, but beat predicting no change between like cases. Against 24 measured levels of transition metals placed likewise, HSE06 was 0.18 eV off on average (13% of the gap). That passed our check. Against 7 measured valence offsets of heterojunctions, HSE06 was 0.12 eV off on average (23% of their size). That missed our marks, but beat predicting no change between like cases. HSE06's isotropic hyperfine couplings were a median of 22% from 9 measured ones. That missed our marks, but beat predicting no change between like cases. A 4×4 k-mesh moved r²SCAN's formation energies of seven defects by up to 0.03 eV (about 1%) in a stack on Si that is 12 Å wide, and a Si vacancy's by 0.18 eV (about 5%) in one of 11 Å. The search for forms had one round unless the method says two, and it can miss a lower one, above all in a glass. After one round, a harder search put some charge over 0.1 eV lower in r²SCAN in 18 of 70 random defects, by 0.55 eV on average (19% of those formation energies) and up to 1.3. After two, a third round did so in 8 of 50 others, by 0.47 eV on average (23% of those formation energies) and up to 1.0. A state with fewer than two unpaired electrons had our DFT code's light search for lower electronic states, and its standard one lowered none of 180 such states. In 139 defects, VASP's r²SCAN levels on the same structures differed by 0.02 eV on average (0.8% of the first layer's HSE06 gap).", "notes": ["In HSE06's charge −3 a neighbouring Ga has moved into the vacant site and left its own, which makes another defect. So a level between such a charge and another joins two different defects.", "In HSE06 these atoms have left their sites in the clean stack, by up to 1.6 Å: in charge −2, Ga98. The energies and levels of such a charge include that rearrangement.", "In charge −2 the atoms ended in different forms in HSE06 and r²SCAN, so part of their difference is one of structure.", "A cell of twice the area moves HSE06's energy of charge −3 by +0.18 eV, so the values aren't converged to better than that.", "At a level outside the gap of GaAs, one of the two charges would in time give its carrier to those bands. It stays at the defect here, since this thin cell's gap is wider or its own atoms hold it."], "conventions": "Edges, levels and orbitals count from each functional's own valence edge of GaAs, where that layer comes nearest to the defect. A formation energy has the Fermi level there, and exchanges atoms with grey As. A solid element has its r²SCAN structure, with rVV10 for As, a dense k-mesh, and no spin unless it's Cr, Mn, Fe, Co or Ni. Atoms keep their numbers in the clean stack. The near atoms' places count from the defect's centre, with z across the layers. Each is at its periodic image nearest that, so a bond may cross the cell's edge. An IAO charge is an atom's charge in our DFT code's intrinsic atomic orbitals. A distortion includes any shift of whole layers against each other, which so small a cell can exaggerate.", "the_site_in_the_clean_stack_in_HSE06": {"atoms": [{"atom": "As89", "bonds_angstrom": ["Ga 2.447", "Ga 2.452", "Ga 2.459", "Ga 2.461"], "bond_angles_degrees": [108.3, 109.0, 109.4, 109.5, 110.0, 110.7], "iao_charge": -0.08}], "distances_between_its_neighbours_angstrom": [3.98, 4.01, 4.01, 4.01, 4.01, 4.04]}, "band_edges_eV": {"HSE06": {"GaAs": {"valence": 0.0, "conduction": 1.25}, "In₀.₅Ga₀.₅P": {"valence": -0.35, "conduction": 1.4}}, "HISS": {"GaAs": {"valence": 0.0, "conduction": 1.62}, "In₀.₅Ga₀.₅P": {"valence": -0.38, "conduction": 1.76}}, "TASK": {"GaAs": {"valence": 0.0, "conduction": 1.56}, "In₀.₅Ga₀.₅P": {"valence": -0.33, "conduction": 1.79}}, "r²SCAN": {"GaAs": {"valence": 0.0, "conduction": 0.85}, "In₀.₅Ga₀.₅P": {"valence": -0.31, "conduction": 1.05}}, "G₀W₀ from HSE06, in the bulk crystal, on HSE06's scale, with no like correction to the defect's levels": {"known_error": "G₀W₀'s edges aren't shown to be better than the hybrids'. It has no vertex terms or vibrations, its gap of Si is 1.41 eV, or 26% over the 1.12 measured at room temperature, and a start from r²SCAN made seven crystals' gaps 6 to 15% narrower.", "GaAs": {"valence": -0.58, "conduction": 0.91}, "In₀.₅Ga₀.₅P": {"valence": -0.95, "conduction": 1.04}}}, "lowest held charges as the Fermi level rises through the gap of GaAs": {"HSE06": ["+1", "−1", "−3"], "HISS": ["+3", "+1", "0", "−1", "−3"], "TASK": ["+1", "0", "−1", "−3"], "r²SCAN": ["+1", "−1", "−3"]}, "charge_transition_levels": [{"charges": "+3/+2", "eV": {"HSE06": 0.07, "HISS": 0.24, "TASK": -0.08, "r²SCAN": -0.18}, "against GaAs": {"in the gap": ["HSE06", "HISS"], "under the valence edge": ["TASK", "r²SCAN"]}, "in_HSE06": {"both_charges_can_be_the_lowest": false, "mass_weighted_distortion_angstrom_root_u": 4.8, "from the edges of GaAs, eV": {"over_valence": 0.07, "under_conduction": 1.18}, "from the edges of In₀.₅Ga₀.₅P, eV": {"over_valence": 0.42, "under_conduction": 1.33}, "at the fixed atoms of charge +3": {"vertical_level_eV": 0.39, "relaxation_energy_eV": 0.32}, "at the fixed atoms of charge +2": {"vertical_level_eV": -0.34, "relaxation_energy_eV": 0.41}, "eV in a cell of twice the area": 0.1}}, {"charges": "+3/+1", "eV": {"HSE06": -0.09, "HISS": 0.15, "TASK": -0.26, "r²SCAN": -0.3}, "against GaAs": {"under the valence edge": ["HSE06", "TASK", "r²SCAN"], "in the gap": ["HISS"]}, "in_HSE06": {"both_charges_can_be_the_lowest": true, "mass_weighted_distortion_angstrom_root_u": 14.2, "from the edges of GaAs, eV": {"over_valence": -0.09, "under_conduction": 1.33}, "from the edges of In₀.₅Ga₀.₅P, eV": {"over_valence": 0.27, "under_conduction": 1.49}, "eV in a cell of twice the area": -0.06}}, {"charges": "+2/+1", "eV": {"HSE06": -0.24, "HISS": 0.06, "TASK": -0.44, "r²SCAN": -0.42}, "against GaAs": {"under the valence edge": ["HSE06", "TASK", "r²SCAN"], "in the gap": ["HISS"]}, "in_HSE06": {"both_charges_can_be_the_lowest": false, "from the edges of GaAs, eV": {"over_valence": -0.24, "under_conduction": 1.49}, "from the edges of In₀.₅Ga₀.₅P, eV": {"over_valence": 0.11, "under_conduction": 1.65}, "at the fixed atoms of charge +2": {"vertical_level_eV": 0.43, "relaxation_energy_eV": 0.67}, "eV in a cell of twice the area": -0.22}}, {"charges": "+1/0", "eV": {"HSE06": 0.76, "HISS": 1.0, "TASK": 0.66, "r²SCAN": 0.5}, "against GaAs": {"in the gap": ["HSE06", "HISS", "TASK", "r²SCAN"]}, "in_HSE06": {"both_charges_can_be_the_lowest": false, "mass_weighted_distortion_angstrom_root_u": 5.7, "from the edges of GaAs, eV": {"over_valence": 0.76, "under_conduction": 0.48}, "from the edges of In₀.₅Ga₀.₅P, eV": {"over_valence": 1.12, "under_conduction": 0.64}, "at the fixed atoms of charge +1": {"vertical_level_eV": 1.22, "relaxation_energy_eV": 0.46}, "at the fixed atoms of charge 0": {"vertical_level_eV": 0.37, "relaxation_energy_eV": 0.4}, "eV in a cell of twice the area": 0.83}}, {"charges": "+1/−1", "eV": {"HSE06": 0.73, "HISS": 1.01, "TASK": 0.66, "r²SCAN": 0.5}, "against GaAs": {"in the gap": ["HSE06", "HISS", "TASK", "r²SCAN"]}, "in_HSE06": {"both_charges_can_be_the_lowest": true, "mass_weighted_distortion_angstrom_root_u": 13.8, "note": "The two charges differ in their bonds, so the distortion and any relaxation energy include that rebonding, which may have a barrier.", "from the edges of GaAs, eV": {"over_valence": 0.73, "under_conduction": 0.52}, "from the edges of In₀.₅Ga₀.₅P, eV": {"over_valence": 1.08, "under_conduction": 0.68}, "eV in a cell of twice the area": 0.7}}, {"charges": "0/−1", "eV": {"HSE06": 0.69, "HISS": 1.02, "TASK": 0.66, "r²SCAN": 0.49}, "against GaAs": {"in the gap": ["HSE06", "HISS", "TASK", "r²SCAN"]}, "in_HSE06": {"both_charges_can_be_the_lowest": false, "mass_weighted_distortion_angstrom_root_u": 10.9, "note": "The two charges differ in their bonds, so the distortion and any relaxation energy include that rebonding, which may have a barrier.", "from the edges of GaAs, eV": {"over_valence": 0.69, "under_conduction": 0.56}, "from the edges of In₀.₅Ga₀.₅P, eV": {"over_valence": 1.05, "under_conduction": 0.71}, "at the fixed atoms of charge 0": {"vertical_level_eV": 1.23, "relaxation_energy_eV": 0.53}, "at the fixed atoms of charge −1": {"vertical_level_eV": 0.11, "relaxation_energy_eV": 0.58}, "eV in a cell of twice the area": 0.58}}, {"charges": "−1/−2", "eV": {"HSE06": 1.28, "HISS": 1.44, "TASK": 1.21, "r²SCAN": 0.86}, "against GaAs": {"over the conduction edge": ["HSE06", "r²SCAN"], "in the gap": ["HISS", "TASK"]}, "in_HSE06": {"both_charges_can_be_the_lowest": false, "mass_weighted_distortion_angstrom_root_u": 15.9, "note": "The two charges differ in their bonds, so the distortion and any relaxation energy include that rebonding, which may have a barrier.", "from the edges of GaAs, eV": {"over_valence": 1.28, "under_conduction": -0.03}, "from the edges of In₀.₅Ga₀.₅P, eV": {"over_valence": 1.64, "under_conduction": 0.12}, "at the fixed atoms of charge −1": {"vertical_level_eV": 1.61, "relaxation_energy_eV": 0.33}, "at the fixed atoms of charge −2": {"vertical_level_eV": 0.6, "relaxation_energy_eV": 0.68}, "eV in a cell of twice the area": 1.42}}, {"charges": "−1/−3", "eV": {"HSE06": 1.03, "HISS": 1.11, "TASK": 0.88, "r²SCAN": 0.71}, "against GaAs": {"in the gap": ["HSE06", "HISS", "TASK", "r²SCAN"]}, "in_HSE06": {"both_charges_can_be_the_lowest": true, "mass_weighted_distortion_angstrom_root_u": 21.1, "note": "The two charges differ in their bonds, so the distortion and any relaxation energy include that rebonding, which may have a barrier.", "from the edges of GaAs, eV": {"over_valence": 1.03, "under_conduction": 0.21}, "from the edges of In₀.₅Ga₀.₅P, eV": {"over_valence": 1.39, "under_conduction": 0.37}, "eV in a cell of twice the area": 1.13}}, {"charges": "−2/−3", "eV": {"HSE06": 0.79, "HISS": 0.77, "TASK": 0.55, "r²SCAN": 0.56}, "against GaAs": {"in the gap": ["HSE06", "HISS", "TASK", "r²SCAN"]}, "in_HSE06": {"both_charges_can_be_the_lowest": false, "mass_weighted_distortion_angstrom_root_u": 8.3, "from the edges of GaAs, eV": {"over_valence": 0.79, "under_conduction": 0.46}, "from the edges of In₀.₅Ga₀.₅P, eV": {"over_valence": 1.14, "under_conduction": 0.62}, "at the fixed atoms of charge −2": {"vertical_level_eV": 1.28, "relaxation_energy_eV": 0.49}, "at the fixed atoms of charge −3": {"vertical_level_eV": 0.58, "relaxation_energy_eV": 0.21}, "eV in a cell of twice the area": 0.85}}], "U = E(q+1) + E(q−1) − 2E(q), in eV, by q": {"+2": {"HSE06": -0.31, "HISS": -0.18, "TASK": -0.36, "r²SCAN": -0.24}, "+1": {"HSE06": 1.01, "HISS": 0.94, "TASK": 1.1, "r²SCAN": 0.92}, "0": {"HSE06": -0.07, "HISS": 0.02, "TASK": 0.0, "r²SCAN": -0.01}, "−1": {"HSE06": 0.59, "HISS": 0.42, "TASK": 0.55, "r²SCAN": 0.37}, "−2": {"HSE06": -0.49, "HISS": -0.67, "TASK": -0.67, "r²SCAN": -0.3}}, "charge_states": [{"charge": "+3", "formation_energy_eV": {"HSE06": 3.19, "HISS": 3.05, "r²SCAN": 3.85}, "in_HSE06": {"net_spin_moment_mu_B": 0, "atoms": [{"atom": "Ga81", "bonds_angstrom": {"As79": 2.387, "As73": 2.388, "As95": 2.395}, "bond_angles_degrees": [118.3, 118.4, 119.0], "iao_charge": 0.24, "iao_charge_in_the_clean_stack": 0.08}, {"atom": "Ga98", "bonds_angstrom": {"P106": 2.314, "P111": 2.319, "As96": 2.395}, "bond_angles_degrees": [116.0, 118.7, 120.9], "iao_charge": 0.27, "iao_charge_in_the_clean_stack": 0.11}, {"atom": "Ga101", "bonds_angstrom": {"P109": 2.326, "P105": 2.331, "As93": 2.404}, "bond_angles_degrees": [115.2, 117.7, 123.6], "iao_charge": 0.28, "iao_charge_in_the_clean_stack": 0.12}, {"atom": "Ga86", "bonds_angstrom": {"As74": 2.392, "As77": 2.393, "As94": 2.401}, "bond_angles_degrees": [117.1, 119.0, 119.1], "iao_charge": 0.25, "iao_charge_in_the_clean_stack": 0.09}], "distances_across_the_defect_angstrom": {"Ga98–Ga101": 4.83, "Ga98–Ga86": 4.85, "Ga81–Ga98": 4.86, "Ga81–Ga86": 4.87, "Ga101–Ga86": 4.89, "Ga81–Ga101": 4.9}, "largest_move_of_a_host_atom_angstrom": {"within 5 Å": 0.56, "beyond": 0.08}, "localised_orbitals": [{"eV": 0.41, "spin": "both", "filling": 0.0, "share_on_the_near_atoms": 0.7, "largest_shares": {"Ga101": 0.15, "Ga98": 0.14, "Ga81": 0.12, "Ga86": 0.1}}, {"eV": 1.19, "spin": "both", "filling": 0.0, "share_on_the_near_atoms": 0.57, "largest_shares": {"Ga86": 0.23, "Ga81": 0.14, "Ga84": 0.04, "Ga87": 0.04}}, {"eV": 1.35, "spin": "both", "filling": 0.0, "share_on_the_near_atoms": 0.47, "largest_shares": {"Ga81": 0.12, "Ga101": 0.08, "Ga86": 0.07, "Ga98": 0.04}}], "included_correction_for_periodic_images_eV": 0.36, "near_atoms_angstrom": {"Ga81": [-1.7, -1.68, -1.74], "Ga98": [-1.69, 1.73, 1.72], "Ga101": [1.72, -1.68, 1.76], "Ga86": [1.74, 1.76, -1.71], "P106": [0.1, 2.77, 2.76], "P109": [2.79, 0.13, 2.77], "As95": [-2.82, -2.8, 0.06], "As93": [2.87, -2.81, -0.02], "P111": [-2.9, 0.07, 2.79], "As73": [0.06, -2.84, -2.87], "P105": [0.04, -2.92, 2.8], "As79": [-2.85, 0.08, -2.87], "As96": [-2.84, 2.9, -0.03], "As77": [2.87, 0.0, -2.88], "As74": [-0.02, 2.88, -2.88], "As94": [2.89, 2.91, 0.05], "Ga118": [1.41, 1.42, 4.27]}}, "change of HSE06's formation energy in a cell of twice the area, eV": -0.02}, {"charge": "+2", "formation_energy_eV": {"HSE06": 3.26, "HISS": 3.29, "r²SCAN": 3.67}, "in_HSE06": {"net_spin_moment_mu_B": 1, "atoms": [{"atom": "Ga81", "bonds_angstrom": {"As95": 2.4, "As79": 2.402, "As73": 2.404}, "bond_angles_degrees": [116.3, 116.4, 116.4], "iao_charge": 0.18, "iao_charge_in_the_clean_stack": 0.08}, {"atom": "Ga98", "bonds_angstrom": {"P106": 2.348, "P111": 2.348, "As96": 2.427}, "bond_angles_degrees": [110.9, 113.6, 116.8], "iao_charge": 0.12, "iao_charge_in_the_clean_stack": 0.11}, {"atom": "Ga101", "bonds_angstrom": {"P109": 2.355, "P105": 2.356, "As93": 2.43}, "bond_angles_degrees": [111.1, 113.6, 119.8], "iao_charge": 0.15, "iao_charge_in_the_clean_stack": 0.12}, {"atom": "Ga86", "bonds_angstrom": {"As74": 2.402, "As77": 2.404, "As94": 2.406}, "bond_angles_degrees": [115.5, 117.3, 117.4], "iao_charge": 0.2, "iao_charge_in_the_clean_stack": 0.09}], "distances_across_the_defect_angstrom": {"Ga98–Ga101": 4.29, "Ga81–Ga98": 4.42, "Ga98–Ga86": 4.47, "Ga81–Ga101": 4.48, "Ga101–Ga86": 4.53, "Ga81–Ga86": 4.61}, "largest_move_of_a_host_atom_angstrom": {"within 5 Å": 0.41, "beyond": 0.05}, "hirshfeld_spins": {"Ga98": 0.21, "Ga101": 0.19, "Ga81": 0.1, "Ga86": 0.08}, "hyperfine_couplings_MHz": [{"atom": "Ga98", "isotope": "Ga-69", "isotropic": 231.8, "principal_values": [190.8, 191.6, 313.2]}, {"atom": "Ga101", "isotope": "Ga-69", "isotropic": 188.9, "principal_values": [151.8, 152.5, 262.3]}, {"atom": "Ga81", "isotope": "Ga-69", "isotropic": 26.7, "principal_values": [9.9, 10.2, 60.1]}, {"atom": "Ga86", "isotope": "Ga-69", "isotropic": 22.1, "principal_values": [10.0, 10.1, 46.0]}], "localised_orbitals": [{"eV": -0.35, "spin": "up", "filling": 1.0, "share_on_the_near_atoms": 0.72, "largest_shares": {"Ga98": 0.18, "Ga101": 0.17, "Ga81": 0.09, "Ga86": 0.07}}, {"eV": 0.42, "spin": "down", "filling": 0.0, "share_on_the_near_atoms": 0.74, "largest_shares": {"Ga98": 0.17, "Ga101": 0.16, "Ga81": 0.11, "Ga86": 0.1}}, {"eV": 1.16, "spin": "up", "filling": 0.0, "share_on_the_near_atoms": 0.6, "largest_shares": {"Ga86": 0.21, "Ga81": 0.17, "Ga87": 0.04, "As94": 0.04}}, {"eV": 1.26, "spin": "up", "filling": 0.0, "share_on_the_near_atoms": 0.65, "largest_shares": {"Ga81": 0.16, "Ga86": 0.14, "Ga101": 0.11, "As79": 0.03}}], "included_correction_for_periodic_images_eV": 0.17, "near_atoms_angstrom": {"Ga98": [-1.5, 1.53, 1.53], "Ga101": [1.53, -1.51, 1.59], "Ga81": [-1.6, -1.58, -1.61], "Ga86": [1.66, 1.68, -1.62], "P106": [0.09, 2.76, 2.75], "P109": [2.78, 0.12, 2.75], "As93": [2.85, -2.78, -0.01], "As95": [-2.83, -2.8, 0.06], "P111": [-2.88, 0.08, 2.76], "As73": [0.05, -2.82, -2.84], "P105": [0.04, -2.9, 2.77], "As96": [-2.81, 2.87, -0.01], "As79": [-2.83, 0.07, -2.84], "As77": [2.86, 0.0, -2.85], "As74": [-0.02, 2.87, -2.86], "As94": [2.89, 2.91, 0.05], "Ga118": [1.42, 1.43, 4.23]}}, "change of HSE06's formation energy in a cell of twice the area, eV": 0.01}, {"charge": "+1", "formation_energy_eV": {"HSE06": 3.02, "HISS": 3.35, "r²SCAN": 3.25}, "in_HSE06": {"net_spin_moment_mu_B": 0, "atoms": [{"atom": "Ga81", "bonds_angstrom": {"As95": 2.493, "As79": 2.507, "As73": 2.612}, "bond_angles_degrees": [96.4, 97.0, 104.0], "iao_charge": -0.01, "iao_charge_in_the_clean_stack": 0.08}, {"atom": "Ga98", "bonds_angstrom": {"P111": 2.419, "As96": 2.494, "P106": 2.516}, "bond_angles_degrees": [99.3, 102.1, 103.8], "iao_charge": 0.03, "iao_charge_in_the_clean_stack": 0.11}, {"atom": "Ga101", "bonds_angstrom": {"P109": 2.339, "P105": 2.339, "As93": 2.406}, "bond_angles_degrees": [114.1, 114.9, 122.4], "iao_charge": 0.24, "iao_charge_in_the_clean_stack": 0.12}, {"atom": "Ga86", "bonds_angstrom": {"As77": 2.396, "As74": 2.397, "As94": 2.402}, "bond_angles_degrees": [116.9, 117.1, 118.3], "iao_charge": 0.24, "iao_charge_in_the_clean_stack": 0.09}], "distances_across_the_defect_angstrom": {"Ga81–Ga98": 2.98, "Ga81–Ga101": 4.03, "Ga98–Ga101": 4.09, "Ga81–Ga86": 4.11, "Ga98–Ga86": 4.17, "Ga101–Ga86": 4.73}, "largest_move_of_a_host_atom_angstrom": {"within 5 Å": 0.58, "beyond": 0.17}, "localised_orbitals": [{"eV": 1.2, "spin": "both", "filling": 0.0, "share_on_the_near_atoms": 0.6, "largest_shares": {"Ga86": 0.16, "Ga81": 0.11, "Ga101": 0.07, "Ga98": 0.06}}, {"eV": 1.38, "spin": "both", "filling": 0.0, "share_on_the_near_atoms": 0.61, "largest_shares": {"Ga86": 0.14, "Ga98": 0.12, "Ga81": 0.11, "As73": 0.05}}, {"eV": 1.54, "spin": "both", "filling": 0.0, "share_on_the_near_atoms": 0.64, "largest_shares": {"Ga101": 0.27, "Ga86": 0.05, "Ga98": 0.05, "P105": 0.05}}], "included_correction_for_periodic_images_eV": 0.05, "near_atoms_angstrom": {"Ga81": [-1.32, -1.0, -1.02], "Ga98": [-1.37, 1.1, 1.1], "Ga101": [1.62, -1.63, 1.66], "Ga86": [1.69, 1.73, -1.67], "P106": [0.02, 2.59, 2.57], "As73": [-0.04, -2.61, -2.63], "As95": [-2.77, -2.74, 0.03], "P109": [2.79, 0.09, 2.73], "As79": [-2.79, 0.06, -2.75], "P111": [-2.86, 0.06, 2.69], "As96": [-2.79, 2.83, -0.01], "As93": [2.87, -2.81, -0.02], "P105": [0.04, -2.94, 2.77], "As77": [2.87, 0.01, -2.85], "As74": [-0.02, 2.9, -2.86], "As94": [2.91, 2.91, 0.03], "Ga118": [1.38, 1.41, 4.15]}}, "change of HSE06's formation energy in a cell of twice the area, eV": 0.04, "higher_forms_without_the_electronic_search": {"r²SCAN": [{"eV_higher": 0.04, "net_spin_moment_mu_B": 0}, {"eV_higher": 0.07, "net_spin_moment_mu_B": 0}, {"eV_higher": 0.1, "net_spin_moment_mu_B": 0}]}}, {"charge": "0", "formation_energy_eV": {"HSE06": 3.78, "HISS": 4.35, "r²SCAN": 3.75}, "in_HSE06": {"net_spin_moment_mu_B": 1, "atoms": [{"atom": "Ga81", "bonds_angstrom": {"As95": 2.499, "As79": 2.508, "As73": 2.626}, "bond_angles_degrees": [95.8, 96.7, 104.5], "iao_charge": 0.0, "iao_charge_in_the_clean_stack": 0.08}, {"atom": "Ga98", "bonds_angstrom": {"P111": 2.448, "As96": 2.499, "P106": 2.544}, "bond_angles_degrees": [98.2, 100.1, 102.6], "iao_charge": 0.04, "iao_charge_in_the_clean_stack": 0.11}, {"atom": "Ga101", "bonds_angstrom": {"P109": 2.339, "P105": 2.35, "As93": 2.402}, "bond_angles_degrees": [113.7, 115.5, 122.0], "iao_charge": 0.24, "iao_charge_in_the_clean_stack": 0.12}, {"atom": "Ga86", "bonds_angstrom": {"As94": 2.48, "As74": 2.489, "As77": 2.49}, "bond_angles_degrees": [104.9, 105.1, 106.6], "iao_charge": -0.02, "iao_charge_in_the_clean_stack": 0.09}], "distances_across_the_defect_angstrom": {"Ga81–Ga98": 2.89, "Ga98–Ga86": 3.56, "Ga81–Ga86": 3.59, "Ga81–Ga101": 4.04, "Ga98–Ga101": 4.07, "Ga101–Ga86": 4.21}, "largest_move_of_a_host_atom_angstrom": {"within 5 Å": 0.59, "beyond": 0.19}, "hirshfeld_spins": {"Ga86": 0.36, "Ga81": 0.07, "As94": 0.06, "As77": 0.06}, "hyperfine_couplings_MHz": [{"atom": "Ga86", "isotope": "Ga-69", "isotropic": 2123.3, "principal_values": [2053.9, 2054.5, 2261.6]}, {"atom": "Ga81", "isotope": "Ga-69", "isotropic": 536.1, "principal_values": [523.0, 529.7, 555.4]}, {"atom": "As94", "isotope": "As-75", "isotropic": 136.6, "principal_values": [118.7, 123.9, 167.2]}, {"atom": "As74", "isotope": "As-75", "isotropic": 109.4, "principal_values": [92.4, 95.7, 140.0]}], "localised_orbitals": [{"eV": 0.39, "spin": "up", "filling": 1.0, "share_on_the_near_atoms": 0.67, "largest_shares": {"Ga86": 0.28, "Ga81": 0.07, "As94": 0.06, "As77": 0.06}}, {"eV": 1.25, "spin": "down", "filling": 0.0, "share_on_the_near_atoms": 0.63, "largest_shares": {"Ga86": 0.24, "Ga81": 0.08, "As94": 0.05, "As77": 0.04}}, {"eV": 1.47, "spin": "up", "filling": 0.0, "share_on_the_near_atoms": 0.59, "largest_shares": {"Ga81": 0.14, "Ga98": 0.12, "Ga101": 0.07, "P106": 0.04}}, {"eV": 1.54, "spin": "down", "filling": 0.0, "share_on_the_near_atoms": 0.58, "largest_shares": {"Ga81": 0.12, "Ga98": 0.12, "Ga86": 0.06, "Ga101": 0.05}}], "included_correction_for_periodic_images_eV": -0.01, "near_atoms_angstrom": {"Ga81": [-1.34, -0.98, -1.01], "Ga98": [-1.35, 1.07, 1.02], "Ga86": [1.34, 1.39, -1.29], "Ga101": [1.65, -1.62, 1.64], "P106": [0.02, 2.58, 2.55], "As73": [-0.04, -2.6, -2.62], "P111": [-2.86, 0.06, 2.67], "P109": [2.81, 0.1, 2.72], "As95": [-2.78, -2.75, 0.01], "As79": [-2.79, 0.07, -2.76], "As96": [-2.78, 2.83, -0.02], "As77": [2.82, 0.07, -2.79], "As74": [0.03, 2.86, -2.81], "P105": [0.05, -2.93, 2.75], "As93": [2.89, -2.81, -0.03], "As94": [2.87, 2.87, -0.02], "Ga118": [1.38, 1.41, 4.12]}}, "change of HSE06's formation energy in a cell of twice the area, eV": 0.1, "higher_forms_without_the_electronic_search": {"r²SCAN": [{"eV_higher": 0.03, "net_spin_moment_mu_B": 1}, {"eV_higher": 0.17, "net_spin_moment_mu_B": 1}]}}, {"charge": "−1", "formation_energy_eV": {"HSE06": 4.47, "HISS": 5.37, "r²SCAN": 4.24}, "in_HSE06": {"net_spin_moment_mu_B": 0, "atoms": [{"atom": "Ga81", "bonds_angstrom": {"As95": 2.47, "As79": 2.495, "As73": 2.703, "Ga98": 2.81}, "bond_angles_degrees": [94.5, 95.0, 102.9, 104.0, 106.5, 149.1], "iao_charge": 0.01, "iao_charge_in_the_clean_stack": 0.08}, {"atom": "Ga98", "bonds_angstrom": {"P111": 2.403, "As96": 2.481, "P106": 2.605, "Ga81": 2.81}, "bond_angles_degrees": [96.6, 100.5, 101.9, 103.0, 106.1, 144.6], "iao_charge": 0.06, "iao_charge_in_the_clean_stack": 0.11}, {"atom": "Ga101", "bonds_angstrom": {"P109": 2.407, "As93": 2.48, "P105": 2.682, "Ga86": 2.808}, "bond_angles_degrees": [92.6, 99.6, 101.0, 102.9, 109.8, 148.2], "iao_charge": 0.08, "iao_charge_in_the_clean_stack": 0.12}, {"atom": "Ga86", "bonds_angstrom": {"As94": 2.49, "As77": 2.498, "As74": 2.695, "Ga101": 2.808}, "bond_angles_degrees": [94.7, 94.8, 103.0, 104.2, 106.7, 148.8], "iao_charge": 0.0, "iao_charge_in_the_clean_stack": 0.09}], "distances_across_the_defect_angstrom": {"Ga101–Ga86": 2.81, "Ga81–Ga98": 2.81, "Ga81–Ga86": 3.6, "Ga81–Ga101": 3.6, "Ga98–Ga86": 3.62, "Ga98–Ga101": 3.64}, "new_bonds_angstrom": {"Ga81–Ga98": 2.81, "Ga86–Ga101": 2.81}, "largest_move_of_a_host_atom_angstrom": {"within 5 Å": 0.65, "beyond": 0.2}, "localised_orbitals": [{"eV": 0.15, "spin": "both", "filling": 1.0, "share_on_the_near_atoms": 0.58, "largest_shares": {"Ga86": 0.09, "Ga81": 0.08, "Ga98": 0.05, "Ga101": 0.05}}, {"eV": 1.64, "spin": "both", "filling": 0.0, "share_on_the_near_atoms": 0.55, "largest_shares": {"Ga101": 0.15, "Ga86": 0.12, "P105": 0.05, "As74": 0.04}}, {"eV": 1.74, "spin": "both", "filling": 0.0, "share_on_the_near_atoms": 0.53, "largest_shares": {"Ga98": 0.14, "Ga81": 0.13, "As73": 0.05, "Ga65": 0.04}}], "included_correction_for_periodic_images_eV": 0.01, "near_atoms_angstrom": {"Ga81": [-1.48, -0.96, -0.94], "Ga86": [1.52, 1.03, -0.96], "Ga101": [1.54, -0.96, 1.02], "Ga98": [-1.5, 1.04, 1.04], "P106": [-0.01, 2.57, 2.52], "As73": [-0.07, -2.59, -2.58], "P105": [0.15, -2.7, 2.51], "As74": [0.11, 2.64, -2.59], "P109": [2.84, 0.16, 2.71], "As79": [-2.84, 0.05, -2.77], "As95": [-2.84, -2.78, 0.02], "P111": [-2.92, 0.05, 2.71], "As93": [2.88, -2.76, -0.03], "As77": [2.88, 0.02, -2.79], "As96": [-2.83, 2.85, -0.02], "As94": [2.89, 2.87, 0.01], "Ga118": [1.4, 1.44, 4.08]}}, "change of HSE06's formation energy in a cell of twice the area, eV": -0.01, "higher_forms_without_the_electronic_search": {"HSE06": [{"eV_higher": 0.1, "net_spin_moment_mu_B": 0, "new_bonds_angstrom": {"Ga81–Ga98": 2.73, "Ga86–Ga98": 2.62}, "broken_bonds_angstrom": {"Ga98–P111": 2.99}}], "r²SCAN": [{"eV_higher": 0.06, "net_spin_moment_mu_B": 0, "new_bonds_angstrom": {"Ga81–Ga98": 2.73, "Ga86–Ga98": 2.61}, "broken_bonds_angstrom": {"Ga98–P111": 2.98}}, {"eV_higher": 0.13, "net_spin_moment_mu_B": 0, "new_bonds_angstrom": {"Ga81–Ga86": 2.61, "Ga81–Ga98": 2.67}, "broken_bonds_angstrom": {"As73–Ga81": 2.84, "Ga81–As95": 3.03}}, {"eV_higher": 0.23, "net_spin_moment_mu_B": 0, "new_bonds_angstrom": {"Ga86–Ga98": 2.61, "Ga98–Ga101": 2.71}, "broken_bonds_angstrom": {"As96–Ga98": 2.92, "Ga98–P111": 2.99}}, {"eV_higher": 0.37, "net_spin_moment_mu_B": 0, "new_bonds_angstrom": {"Ga81–Ga98": 2.71, "Ga98–Ga101": 2.62}, "broken_bonds_angstrom": {"As96–Ga98": 3.09}}, {"eV_higher": 0.45, "net_spin_moment_mu_B": 0, "new_bonds_angstrom": {"Ga81–Ga98": 2.58, "Ga81–Ga101": 2.57}, "broken_bonds_angstrom": {"As73–Ga81": 3.02, "As79–Ga81": 3.08}}]}}, {"charge": "−2", "formation_energy_eV": {"HSE06": 5.75, "HISS": 6.81, "r²SCAN": 5.1}, "in_HSE06": {"net_spin_moment_mu_B": 1, "atoms": [{"atom": "Ga81", "bonds_angstrom": {"As95": 2.45, "As79": 2.514, "As73": 2.566, "Ga98": 2.663}, "bond_angles_degrees": [100.1, 102.0, 106.0, 108.1, 115.0, 124.0], "iao_charge": 0.01, "iao_charge_in_the_clean_stack": 0.08}, {"atom": "Ga98", "bonds_angstrom": {"Ga86": 2.507, "Ga81": 2.663, "Ga101": 2.779}, "bond_angles_degrees": [86.7, 96.3, 96.4], "iao_charge": -0.05, "iao_charge_in_the_clean_stack": 0.11}, {"atom": "Ga101", "bonds_angstrom": {"P105": 2.41, "P109": 2.425, "As93": 2.522, "Ga98": 2.779}, "bond_angles_degrees": [98.3, 103.4, 103.5, 112.3, 116.5, 123.1], "iao_charge": 0.08, "iao_charge_in_the_clean_stack": 0.12}, {"atom": "Ga86", "bonds_angstrom": {"As94": 2.453, "As74": 2.486, "Ga98": 2.507, "As77": 2.538}, "bond_angles_degrees": [102.5, 103.3, 107.0, 107.7, 110.9, 125.1], "iao_charge": -0.03, "iao_charge_in_the_clean_stack": 0.09}, {"atom": "As96", "bonds_angstrom": {"Ga82": 2.434, "Ga88": 2.438, "Ga104": 2.5}, "bond_angles_degrees": [101.0, 102.9, 105.8], "iao_charge": -0.11, "iao_charge_in_the_clean_stack": -0.08}, {"atom": "P106", "bonds_angstrom": {"Ga118": 2.365, "Ga102": 2.393, "In114": 2.559}, "bond_angles_degrees": [98.8, 102.4, 107.6], "iao_charge": -0.19, "iao_charge_in_the_clean_stack": -0.18}, {"atom": "P111", "bonds_angstrom": {"Ga103": 2.35, "Ga120": 2.355, "In113": 2.494}, "bond_angles_degrees": [101.3, 103.6, 104.7], "iao_charge": -0.28, "iao_charge_in_the_clean_stack": -0.18}], "distances_across_the_defect_angstrom": {"Ga98–Ga86": 2.51, "Ga81–Ga98": 2.66, "Ga98–Ga101": 2.78, "Ga81–Ga101": 3.74, "Ga81–Ga86": 3.85, "Ga101–Ga86": 3.94}, "new_bonds_angstrom": {"Ga81–Ga98": 2.66, "Ga86–Ga98": 2.51, "Ga98–Ga101": 2.78}, "broken_bonds_angstrom": {"As96–Ga98": 3.03, "Ga98–P106": 2.78, "Ga98–P111": 3.28}, "largest_move_of_a_host_atom_angstrom": {"within 5 Å": 1.6, "beyond": 0.28}, "hirshfeld_spins": {"Ga101": 0.19, "Ga98": 0.14, "Ga81": 0.12, "P109": 0.07}, "hyperfine_couplings_MHz": [{"atom": "Ga101", "isotope": "Ga-69", "isotropic": 827.3, "principal_values": [773.6, 777.7, 930.6]}, {"atom": "Ga81", "isotope": "Ga-69", "isotropic": 822.4, "principal_values": [792.7, 798.9, 875.8]}, {"atom": "Ga98", "isotope": "Ga-69", "isotropic": -175.8, "principal_values": [-221.3, -209.8, -96.4]}, {"atom": "As96", "isotope": "As-75", "isotropic": 164.4, "principal_values": [146.3, 147.8, 199.0]}], "localised_orbitals": [{"eV": 0.29, "spin": "up", "filling": 1.0, "share_on_the_near_atoms": 0.65, "largest_shares": {"Ga86": 0.13, "Ga98": 0.12, "P111": 0.09, "Ga81": 0.08}}, {"eV": 0.38, "spin": "down", "filling": 1.0, "share_on_the_near_atoms": 0.67, "largest_shares": {"Ga86": 0.14, "Ga98": 0.13, "P111": 0.08, "Ga81": 0.08}}, {"eV": 0.63, "spin": "up", "filling": 1.0, "share_on_the_near_atoms": 0.67, "largest_shares": {"Ga101": 0.14, "Ga98": 0.1, "Ga81": 0.1, "As96": 0.07}}, {"eV": 1.29, "spin": "down", "filling": 0.0, "share_on_the_near_atoms": 0.69, "largest_shares": {"Ga101": 0.16, "Ga98": 0.12, "Ga81": 0.11, "P109": 0.06}}, {"eV": 2.12, "spin": "up", "filling": 0.0, "share_on_the_near_atoms": 0.37, "largest_shares": {"Ga98": 0.12, "Ga81": 0.04, "Ga86": 0.04, "Ga101": 0.03}}], "included_correction_for_periodic_images_eV": 0.08, "near_atoms_angstrom": {"Ga98": [-0.35, 0.71, 0.48], "Ga81": [-1.41, -1.16, -1.1], "Ga101": [1.28, -1.3, 1.49], "Ga86": [1.3, 1.57, -1.2], "P106": [0.09, 2.55, 2.51], "As96": [-2.61, 2.69, 0.06], "As73": [-0.05, -2.67, -2.66], "P111": [-2.79, 0.14, 2.59], "As77": [2.74, 0.13, -2.71], "As93": [2.78, -2.72, 0.05], "P109": [2.83, 0.09, 2.73], "As79": [-2.82, 0.06, -2.78], "As95": [-2.84, -2.79, 0.05], "P105": [0.03, -2.93, 2.77], "As74": [0.02, 2.94, -2.84], "As94": [2.93, 2.95, 0.0], "In113": [-1.49, -1.37, 4.08], "Ga118": [1.44, 1.44, 4.1], "Ga88": [-4.21, 1.5, -1.35], "Ga102": [1.44, 4.22, 1.46], "Ga103": [-4.23, -1.39, 1.53], "Ga82": [-1.47, 4.26, -1.4], "In114": [-1.35, 4.07, 3.97], "Ga120": [-4.18, 1.32, 4.08], "Ga104": [-4.13, 4.16, 1.39]}}, "change of HSE06's formation energy in a cell of twice the area, eV": 0.12, "higher_forms_without_the_electronic_search": {"HSE06": [{"eV_higher": 0.13, "net_spin_moment_mu_B": 1, "new_bonds_angstrom": {"Ga81–Ga98": 2.73}}], "r²SCAN": [{"eV_higher": 0.04, "net_spin_moment_mu_B": 1, "new_bonds_angstrom": {"Ga81–Ga98": 2.46, "Ga86–Ga98": 2.42, "Ga98–Ga101": 2.54}, "broken_bonds_angstrom": {"As96–Ga98": 3.68, "Ga98–P106": 3.48, "Ga98–P111": 3.75}}, {"eV_higher": 0.22, "net_spin_moment_mu_B": 1, "new_bonds_angstrom": {"Ga98–Ga101": 2.82}}, {"eV_higher": 0.25, "net_spin_moment_mu_B": 1, "new_bonds_angstrom": {"Ga81–Ga98": 2.74}}]}}, {"charge": "−3", "formation_energy_eV": {"HSE06": 6.54, "HISS": 7.58, "r²SCAN": 5.67}, "in_HSE06": {"net_spin_moment_mu_B": 0, "atoms": [{"atom": "Ga81", "bonds_angstrom": {"Ga98": 2.42, "As95": 2.447, "As79": 2.464, "As73": 2.523}, "bond_angles_degrees": [105.1, 106.4, 107.1, 111.0, 111.9, 114.7], "iao_charge": -0.03, "iao_charge_in_the_clean_stack": 0.08}, {"atom": "Ga98", "bonds_angstrom": {"Ga86": 2.419, "Ga81": 2.42, "Ga101": 2.423}, "bond_angles_degrees": [111.1, 113.3, 113.4], "iao_charge": -0.03, "iao_charge_in_the_clean_stack": 0.11}, {"atom": "Ga101", "bonds_angstrom": {"P105": 2.41, "P109": 2.412, "Ga98": 2.423, "As93": 2.532}, "bond_angles_degrees": [103.5, 105.1, 105.9, 109.6, 113.7, 117.8], "iao_charge": 0.01, "iao_charge_in_the_clean_stack": 0.12}, {"atom": "Ga86", "bonds_angstrom": {"Ga98": 2.419, "As94": 2.454, "As74": 2.476, "As77": 2.525}, "bond_angles_degrees": [105.6, 105.9, 106.5, 111.0, 113.4, 113.7], "iao_charge": -0.02, "iao_charge_in_the_clean_stack": 0.09}, {"atom": "As96", "bonds_angstrom": {"Ga82": 2.423, "Ga88": 2.431, "Ga104": 2.454}, "bond_angles_degrees": [100.6, 101.8, 104.2], "iao_charge": -0.16, "iao_charge_in_the_clean_stack": -0.08}, {"atom": "P106", "bonds_angstrom": {"Ga118": 2.346, "Ga102": 2.36, "In114": 2.51}, "bond_angles_degrees": [98.5, 103.1, 106.3], "iao_charge": -0.27, "iao_charge_in_the_clean_stack": -0.18}, {"atom": "P111", "bonds_angstrom": {"Ga120": 2.349, "Ga103": 2.351, "In113": 2.495}, "bond_angles_degrees": [101.3, 103.6, 104.7], "iao_charge": -0.29, "iao_charge_in_the_clean_stack": -0.18}], "distances_across_the_defect_angstrom": {"Ga98–Ga86": 2.42, "Ga81–Ga98": 2.42, "Ga98–Ga101": 2.42, "Ga81–Ga86": 3.99, "Ga101–Ga86": 4.04, "Ga81–Ga101": 4.05}, "new_bonds_angstrom": {"Ga81–Ga98": 2.42, "Ga86–Ga98": 2.42, "Ga98–Ga101": 2.42}, "broken_bonds_angstrom": {"As96–Ga98": 3.76, "Ga98–P106": 3.58, "Ga98–P111": 3.77}, "largest_move_of_a_host_atom_angstrom": {"within 5 Å": 2.42, "beyond": 0.24}, "localised_orbitals": [{"eV": 0.36, "spin": "both", "filling": 1.0, "share_on_the_near_atoms": 0.64, "largest_shares": {"Ga98": 0.15, "Ga86": 0.11, "Ga81": 0.1, "P111": 0.07}}, {"eV": 0.63, "spin": "both", "filling": 1.0, "share_on_the_near_atoms": 0.62, "largest_shares": {"As96": 0.12, "Ga98": 0.11, "Ga101": 0.09, "Ga81": 0.04}}], "included_correction_for_periodic_images_eV": 0.2, "near_atoms_angstrom": {"Ga98": [0.02, 0.04, 0.07], "Ga81": [-1.5, -1.26, -1.3], "Ga86": [1.34, 1.55, -1.28], "Ga101": [1.35, -1.31, 1.58], "P106": [0.07, 2.6, 2.57], "As96": [-2.64, 2.7, 0.12], "P111": [-2.78, 0.16, 2.59], "As73": [-0.05, -2.75, -2.75], "As93": [2.81, -2.74, 0.08], "As77": [2.79, 0.1, -2.76], "As95": [-2.85, -2.8, 0.03], "P109": [2.86, 0.1, 2.81], "As79": [-2.91, 0.07, -2.82], "P105": [0.06, -2.94, 2.81], "As74": [-0.02, 2.93, -2.82], "As94": [2.89, 2.93, 0.02], "In113": [-1.47, -1.35, 4.08], "Ga118": [1.44, 1.5, 4.12], "Ga88": [-4.22, 1.54, -1.32], "Ga103": [-4.22, -1.37, 1.53], "Ga102": [1.42, 4.23, 1.52], "Ga82": [-1.51, 4.25, -1.36], "In114": [-1.31, 4.13, 4.01], "Ga120": [-4.17, 1.33, 4.08], "Ga104": [-4.15, 4.18, 1.36]}}, "change of HSE06's formation energy in a cell of twice the area, eV": 0.18, "higher_forms_without_the_electronic_search": {"HSE06": [{"eV_higher": 0.08, "net_spin_moment_mu_B": 0, "new_bonds_angstrom": {"Ga81–Ga86": 2.43, "Ga81–Ga98": 2.4, "Ga81–Ga101": 2.41}, "broken_bonds_angstrom": {"As73–Ga81": 3.73, "As79–Ga81": 3.74, "Ga81–As95": 3.68}}], "r²SCAN": [{"eV_higher": 0.1, "net_spin_moment_mu_B": 0, "new_bonds_angstrom": {"Ga81–Ga86": 2.42, "Ga81–Ga98": 2.39, "Ga81–Ga101": 2.4}, "broken_bonds_angstrom": {"As73–Ga81": 3.78, "As79–Ga81": 3.79, "Ga81–As95": 3.74}}]}}], "to_add_to_HSE06's_formation_energies_eV": {"with As from GaAs that is in equilibrium with the element Ga": -0.93}, "charges_tried_and_not_held": {"r²SCAN": {"−4": "an electron lay in the stack's own empty states, wholly or in part"}}, "agreement_of_the_functionals": {"formation_energies_of_one_sign": "7 of 7"}, "run_times": ["r²SCAN relaxation in our DFT code (192 atoms): 93 s on 16 vCPUs (AMD EPYC).", "search of the defect's forms with the learned potential PET-MAD, 2 runs (191 atoms): 131 to 165 s each on 16 vCPUs (Intel Xeon).", "r²SCAN single point with a search for lower states in our DFT code (192 atoms): 129 s on 32 vCPUs (AMD EPYC).", "r²SCAN rough single points on the proposed forms in our DFT code, 8 runs (191 atoms): 209 to 284 s each on 16 vCPUs (AMD EPYC 9755, Intel Xeon 6975P-C).", "r²SCAN relaxation in our DFT code, 66 runs (191 atoms): 12 to 62 s each on one H100.", "relaxations with a learned potential, and not DFT, 14 runs (191 atoms): 4 to 15 s each on one shared H100.", "r²SCAN single point with a search for lower states in our DFT code, 7 runs (191 atoms): 14 to 20 s each on one H100.", "HSE06 relaxation in our DFT code (192 atoms): 200 s on 32 vCPUs (AMD EPYC).", "HSE06 single point with a search for lower states in our DFT code (192 atoms): 57 s on one H200.", "HSE06 relaxation in our DFT code, 22 runs (191 to 384 atoms): 17 to 244 s each on one H100.", "HSE06 single point with a search for lower states in our DFT code, 18 runs (191 atoms): 48 to 62 s each on one H100.", "HISS single point with a search for lower states in our DFT code, 7 runs (191 atoms): 63 to 70 s each on one H100.", "HISS single point with a search for lower states in our DFT code (192 atoms): 77 s on one H200.", "TASK single point with a search for lower states in our DFT code, 7 runs (191 atoms): 14 to 20 s each on one H100.", "TASK single point with a search for lower states in our DFT code (192 atoms): 100 s on 32 vCPUs (AMD EPYC)."]}